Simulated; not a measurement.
{"formula": "Ni3Al", "space_group": "Pm-3m", "property": "the elastic constants, and the bulk, shear and Young's moduli", "method": {"name": "small strains, starting from the crystal as relaxed in PBE", "program": "our DFT code", "run_in": "PBE", "as_run": ["Our DFT code strained the relaxed crystal, in PBE."], "in_general": "The cell is strained slightly along each independent direction, its atoms are relaxed, and the elastic constants are read from the stresses, in the ground state's own method and magnetic order. The moduli are Hill's means for a dense polycrystal at 0 K. They say how a perfect crystal gives at first, and nothing of when it yields or breaks. Our DFT code, VASP or ABINIT gives the forces and stresses, and our own scripts fit the constants to them. Outside our DFT code they also relax the atoms, and they correct VASP's stress for its cutoff."}, "notes": ["Our DFT code strained the relaxed crystal, in PBE."], "structure": {"cell": {"a": 3.567}, "sites": [["Ni", "3c", 0, 0.5, 0.5], ["Al", "1a", 0, 0, 0]], "relaxed_in": "PBE", "starting_structure": "a calculated one from the Materials Project"}, "values": {"bulk_modulus_in_GPa": 182, "shear_modulus_in_GPa": 88, "Young's_modulus_in_GPa": 227}, "notes_on_the_results": {"notes": ["Elastic constants in GPa (atoms relaxed under strains of about 2%): C₁₁ = 247, C₁₂ = 150, C₄₄ = 131.", "A polycrystal, by Hill's mean: bulk modulus 182 GPa, shear modulus 87.8 GPa, Young's modulus 227 GPa, Poisson's ratio 0.29."]}, "run_times": {"this_calculation": ["Our DFT code, PBE relaxation in a fixed cell for the elastic constants, 3 runs (4 atoms, 21×21×21 k-mesh, spin-polarised, 1 step): 4 to 39 s each on 16 vCPUs, summing to 80 s."]}}